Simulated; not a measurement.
{"material": "A monolayer of CuYP₂S₆, of CuInP₂S₆'s type", "series": ["Monolayers of CuInP₂S₆'s type, with X, Y and S: the element X changes", "Monolayers of CuInP₂S₆'s type, with Cu, X and S: the element X changes", "Monolayers of CuInP₂S₆'s type, with Cu, Y and X: the element X changes"], "method": "Plane-wave PAW DFT in VASP, with static nuclei and a dipole correction, for a free-standing layer. It's relaxed in r²SCAN+rVV10 at 600 eV and 6×6 k-points, and everything is relaxed again in each of r²SCAN, PBEsol and LDA. The polar form's lattice is relaxed. HSE06 gives single points on the r²SCAN+rVV10 structures, at 450 eV and 3×3 k-points. Levels are generalised Kohn–Sham ones, on the mesh and the lines of symmetry, or for HSE06 on its mesh and at the main method's edges and valleys. Spin–orbit coupling is left out unless it's named, and starts with spin were tried in r²SCAN+rVV10. The layer's type of structure is assumed, and it may never have been made in that form. The polar form is tested by shaking it and relaxing it again without symmetry, in one cell. A reversal is the same in every cell, on the polar form's lattice. Its path is a climbing-image elastic band without symmetry, by way of the lowest of several forms that lie midway between the polarities. Any other of those that lies under that band's top gets a band too, and the lowest top, to within 1%, is the barrier. It's tested for a lower way beside it, by its curvatures or, if it's a midway form, by a shake. HSE06's barrier is only the highest of its energies at the summits and wells of r²SCAN+rVV10's path, and not its own saddle's. Real layers switch by nuclei and moving walls, so the barrier gives no coercive field or Curie temperature. The FFT grids are set by hand, so that compared runs share them, and VASP warns wherever one is under its accurate size.", "definitions": "The cell is hexagonal, with 10 atoms. The polar shift is the height of the mobile ion (Cu or Ag) over the middle of the chalcogens' two planes. The potential's step is the electrostatic potential in the vacuum above less that below, and so is positive where the dipole points up. An electron's vacuum level is that much higher below than above. The polarisation is the dipole per area, which is ε₀ times the step. The barrier is the top of the path over the polar form, with that form's lattice held.", "known_errors": ["Against measurements, r²SCAN+rVV10's mean absolute error, as a share of their mean, is 0.4% for lattice constants (16 values; 8% in changes between like cases, with 15 of 16 the right way; mark met); 21% for polar displacements in the types of NbOI₂ and CuInP₂S₆ (8 values, mostly too low; 33% in changes between like cases, with 5 of 5 the right way; mark missed); 5% for the metals' pairing in NbOI₂'s type (3 values, mostly too high; 16% in changes between like cases, with 3 of 3 the right way; mark met); and it's right on whether one cell is polar, antipolar or centred for 17 of 17 compounds (mark met). The marks are our own, and were set beforehand. Nearly all those measurements are of bulk crystals, and some at room temperature. They don't include the lattices of SnS, SnSe, GeS or GeSe, on which the methods differ far more.", "Polarisations and barriers weren't checked against measurements. In an early sample of these monolayers, r²SCAN+rVV10's barriers differ from the RPA's by 4.6% (4 cases, mostly above, and 8% at worst). A barrier depends steeply on the lattice. Repeats with other shakes and four times the search found no lower form, and moved the relaxed barriers by up to 0.2 meV a cell in SnS, GeSe and In₂Se₃, and 2.5 meV (0.9%) in CuInP₂S₆.", "In an early sample, Quantum ESPRESSO differs from VASP by 0.1% (2 cases, mostly below, and 0.8% at worst) in the polarisation, and 3.0% (2 cases, and 47% at worst) in the barrier. Each such percentage is the sum of the differences' sizes over the sum of the values'. A later case can differ by more than the sample's worst.", "Band edges and gaps weren't checked against measurements. These methods' gaps, HSE06's included, are usually under a free layer's quasiparticle gap."], "verdict": {"r²SCAN+rVV10": "The polar form is a local minimum.", "r²SCAN": "The polar form is a local minimum.", "PBEsol": "The polar form is a local minimum.", "LDA": "The polar form is a local minimum.", "methods_agree_on_whether_it_has_a_stable_polar_form": "yes", "lower_forms": "Another form, listed below or met on the path of reversal, lies under it by at least 62 meV a cell in r²SCAN+rVV10, 81 meV a cell in r²SCAN, 48 meV a cell in PBEsol and 75 meV a cell in LDA."}, "form_relaxed_from_a_polar_start": {"r²SCAN+rVV10": {"lattice_A": [6.2], "thickness_A": 3.4, "polar_shift_A": 1.26}, "r²SCAN": {"lattice_A": [6.235], "thickness_A": 3.4, "polar_shift_A": 1.306}, "PBEsol": {"lattice_A": [6.141], "thickness_A": 3.39, "polar_shift_A": 1.24}, "LDA": {"lattice_A": [6.072], "thickness_A": 3.35, "polar_shift_A": 1.238}, "r²SCAN+rVV10_bonds_A": ["Y: 3 S at 2.70, 3 S at 2.81", "Cu: 3 S at 2.25"], "polarisation_pC_per_m": {"r²SCAN+rVV10": 4.3, "r²SCAN": 4.7, "PBEsol": 3.44, "LDA": 2.93, "HSE06": 4.5}, "potential's_step_V": {"r²SCAN+rVV10": 0.486, "r²SCAN": 0.531, "PBEsol": 0.389, "LDA": 0.331, "HSE06": 0.508}, "gap_eV": {"r²SCAN+rVV10": 2.261, "r²SCAN": 2.325, "PBEsol": 1.875, "PBEsol with spin–orbit coupling": 1.847, "LDA": 1.808, "HSE06": 3.157}, "valence_and_conduction_edges_against_the_vacuum_above_eV": {"r²SCAN+rVV10": [-6.19, -3.929], "r²SCAN": [-6.199, -3.873], "PBEsol": [-6.017, -4.142], "PBEsol with spin–orbit coupling": [-5.99, -4.143], "LDA": [-6.201, -4.393], "HSE06": [-6.827, -3.67]}, "their_places": {"r²SCAN+rVV10": ["Γ", "K"], "PBEsol with spin–orbit coupling": ["Γ", "K"], "HSE06": ["Γ", "K"]}}, "other_forms'_energies_on_that_lattice_meV_per_cell": {"with no polar shift": {"r²SCAN+rVV10": 179.18, "r²SCAN": 228.29, "PBEsol": 144.36, "LDA": 134.68, "HSE06": 167.0}, "with the mobile ion in the middle plane, moved towards the other metal": {"r²SCAN+rVV10": 134.56, "r²SCAN": 168.34, "PBEsol": 107.92, "LDA": 109.69}, "with the mobile ion in the middle plane, moved towards the phosphorus": {"r²SCAN+rVV10": 142.47, "r²SCAN": 179.75, "PBEsol": 109.09, "LDA": 110.19}, "antipolar, with alternate rows of cells reversed": {"r²SCAN+rVV10": -62.4, "r²SCAN": -80.7, "PBEsol": -48.4, "LDA": -75.3}}, "other_forms'_energies_on_their_own_lattices_meV_per_cell": {"with no polar shift": {"r²SCAN+rVV10": 172.07, "r²SCAN": 219.45, "PBEsol": 139.2, "LDA": 131.63}}, "reversal_with_the_lattice_held": {"barrier_meV_per_cell": {"r²SCAN+rVV10": 134.56, "r²SCAN": 168.33, "PBEsol": 107.92, "LDA": 109.69, "HSE06": 145.72}, "methods_agree_that_the_top_is_above_the_polar_form": "yes", "route": {"r²SCAN+rVV10": "By the form with the mobile ion in the middle plane, moved towards the other metal, which is its top to within 0.5 meV.", "r²SCAN": "By the form with the mobile ion in the middle plane, moved towards the other metal, which is its top to within 0.5 meV.", "PBEsol": "By the form with the mobile ion in the middle plane, moved towards the other metal, which is its top to within 0.5 meV.", "LDA": "By the form with the mobile ion in the middle plane, moved towards the other metal, which is its top to within 0.5 meV."}, "r²SCAN+rVV10_path": {"note": "The second half is the first one's image.", "distance_over_all_atoms_A": [0.0, 0.29, 0.58, 0.9, 1.2, 1.51], "energy_meV_per_cell": [0.0, 28.2, 86.2, 129.9, 132.5, 134.6], "polar_shift_A": [1.26, 1.0, 0.74, 0.48, 0.24, 0.0], "potential's_step_V": [0.49, 0.42, 0.33, 0.2, 0.08, 0.0], "bonds_at_the_top_A": ["Cu: 2 S at 2.35, 2 S at 2.60, 2 S at 3.05", "Y: 2 S at 2.74, 2 S at 2.76, 2 S at 2.77"], "largest_force_left_at_the_top_eV_per_A": 0.001}}, "other_forms_in_larger_cells": {"search": "The learned potential PET-MAD relaxed 96 shaken starts in cells of 1×1, 2×1 and 1×2, on the polar form's lattice. r²SCAN+rVV10 then roughly relaxed its lowest other forms, which can lead back to one that is listed above.", "r²SCAN+rVV10": [{"cell": "1×2", "energy_over_the_polar_form_meV_per_cell": -62.0, "space_group_within_0.1_A": "P2_1", "size_of_its_step_V": 0.0, "thickness_A": 3.72}, {"cell": "1×2", "energy_over_the_polar_form_meV_per_cell": -62.0, "space_group_within_0.1_A": "P2_1", "size_of_its_step_V": 0.0, "thickness_A": 3.71}]}, "r²SCAN+rVV10_structure_relaxed_from_a_polar_start": {"cell_A": [[5.3693, -3.1, 0.0], [5.3693, 3.1, 0.0], [0.0, 0.0, 18.0]], "fractional_positions": {"Cu": "0.3333 0.3333 0.5700", "Y": "0.6667 0.6667 0.4879", "P": "0.0000 0.0000 0.5585; 0.0000 0.0000 0.4342", "S": "0.9839 0.3221 0.5944; 0.6732 0.2986 0.4057; 0.6939 0.9839 0.5944; 0.0282 0.6732 0.4057; 0.3221 0.6939 0.5944; 0.2986 0.0282 0.4057"}}, "run_times": ["r²SCAN+rVV10 relaxation in VASP, 8 runs (10 atoms): 477 to 1,929 s each on 16 vCPUs (AMD EPYC, Intel Xeon).", "r²SCAN+rVV10 single point and bands in VASP (10 atoms): 335 s on 32 vCPUs (AMD EPYC).", "r²SCAN+rVV10 relaxation in VASP, 10 runs (10 to 20 atoms): 575 to 5,091 s each on 32 vCPUs (AMD EPYC, Intel Xeon).", "r²SCAN+rVV10 elastic band in VASP (10 atoms): 1,797 s on 32 vCPUs (AMD EPYC).", "r²SCAN relaxation in VASP, 6 runs (10 atoms): 430 to 1,865 s each on 16 vCPUs (AMD EPYC, Intel Xeon).", "r²SCAN single point and bands in VASP (10 atoms): 328 s on 32 vCPUs (AMD EPYC).", "r²SCAN relaxation in VASP, 5 runs (10 to 20 atoms): 298 to 1,895 s each on 32 vCPUs (AMD EPYC, Intel Xeon).", "r²SCAN elastic band in VASP, 2 runs (10 atoms): 1,610 to 1,854 s each on 32 vCPUs (AMD EPYC).", "PBEsol relaxation in VASP, 3 runs (10 atoms): 392 to 731 s each on 8 vCPUs (AMD EPYC, Intel Xeon).", "PBEsol single point and bands in VASP (10 atoms): 264 s on 16 vCPUs (AMD EPYC).", "PBEsol single point and bands with spin–orbit coupling in VASP (10 atoms): 991 s on 32 vCPUs (AMD EPYC).", "PBEsol relaxation in VASP, 4 runs (10 atoms): 665 to 1,187 s each on 16 vCPUs (AMD EPYC, Intel Xeon).", "PBEsol elastic band in VASP, 2 runs (10 atoms): 634 to 1,869 s each on 32 vCPUs (AMD EPYC, Intel Xeon).", "PBEsol relaxation in VASP, 2 runs (20 atoms): 298 to 1,435 s each on 32 vCPUs (Intel Xeon).", "LDA relaxation in VASP, 3 runs (10 atoms): 462 to 883 s each on 8 vCPUs (AMD EPYC, Intel Xeon).", "LDA single point and bands in VASP (10 atoms): 172 s on 16 vCPUs (AMD EPYC).", "LDA relaxation in VASP, 10 runs (10 to 20 atoms): 347 to 3,159 s each on 16 vCPUs (AMD EPYC, Intel Xeon).", "LDA elastic band in VASP, 2 runs (10 atoms): 586 to 1,891 s each on 32 vCPUs (AMD EPYC).", "HSE06 single point in VASP, 3 runs (10 atoms): 328 to 395 s each on 32 vCPUs (AMD EPYC).", "r²SCAN+rVV10 single points with spin in VASP, 2 runs (10 atoms): 489 to 764 s each on 16 vCPUs (AMD EPYC).", "a search for other forms with the learned potential PET-MAD (20 atoms): 189 s on 16 vCPUs (AMD EPYC).", "r²SCAN+rVV10 single points in VASP (20 atoms): 533 s on 32 vCPUs (AMD EPYC)."]}